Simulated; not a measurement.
{"formula": "Ca3MnFe2O8", "space_group": "P2_1", "property": "band gap and magnetic moments under pressure", "method": {"name": "r²SCAN+U (U = 1.7 eV on Mn and 2.5 eV on Fe), from cells of slightly less and more volume with the shape and atoms relaxed, at 0 K", "program": "dft", "known_error": "In our tests of r²SCAN on nine mostly stiff crystals without moments, the gap's dE/d ln V was on average 1.0 eV from the measured one and its dE/dP 7 meV per GPa, though a soft crystal's error per GPa can be many times that, and those tests say nothing of a magnet's slopes."}, "notes": ["The remaining notes are on the crystal's structure and ground state.", "In our tests on oxides, the gap in r²SCAN with a U missed measured ones by 0.5 eV on average, and was about as often too wide as too narrow.", "r²SCAN+U can choose the wrong magnetic order, or give one to a crystal that really has none."], "values": {"gap_slope_with_pressure_meV_per_GPa": 15.6, "gap_slope_with_log_volume_eV": -2.4, "least_direct_gap_slope_with_log_volume_eV": -1.7, "log_moment_slope_with_log_volume": 0.18, "hydrostatic_bulk_modulus_GPa": 154}, "structure": {"cell": {"a": 5.489, "b": 5.374, "c": 11.067, "beta": 90.14}, "sites": [["Ca", "2a", 0.2247, -0.0018, 0.1914], ["Ca", "2a", 0.2244, 0, 0.8079], ["Ca", "2a", 0.2355, 0.0407, 0.5001], ["Mn", "2a", 0.2595, 0.5189, 0.6691], ["Fe", "2a", 0.2594, 0.5187, 0.3328], ["Fe", "2a", 0.3166, 0.4618, 0.9985], ["O", "2a", 0.0031, 0.7857, 0.3516], ["O", "2a", 0.0208, 0.7766, 0.6473], ["O", "2a", 0.1792, 0.5439, 0.1452], ["O", "2a", 0.1818, 0.5413, 0.8486], ["O", "2a", 0.329, 0.5089, 0.5053], ["O", "2a", 0.3688, 0.1107, 0.0002], ["O", "2a", 0.4797, 0.2594, 0.6999], ["O", "2a", 0.4882, 0.2487, 0.301]], "relaxed_in": "r²SCAN+U (U = 1.7 eV on Mn and 2.5 eV on Fe)", "starting_structure": "a guess, made by putting other elements into another crystal's structure, and relaxing or resizing it with learned potentials"}, "ground_state": {"method": "r²SCAN+U", "program": "dft", "energy_above_hull_meV_per_atom": 0, "band_gap_eV": 2.07, "magnetic_order": "antiferromagnetic"}, "notes_on_the_results": {"notes": ["With 2% less and more volume (steps of 0.02 in ln V), and the shape and atoms relaxed, in the same magnetic order, the pressure changes by +3.21 and −2.94 GPa, which is a bulk modulus of 154 GPa. Each 1% of volume changes a by 0.26%, b by 0.40% and c by 0.34%, and the angles too.", "The r²SCAN+U gap changes by +45 meV when squeezed and by −51 meV when stretched, so dE/d ln V is −2.40 eV and dE/dP is 15.6 meV per GPa.", "The least direct gap changes by +31 meV when squeezed and by −37 meV when stretched, so its dE/d ln V is −1.70 eV and its dE/dP is 11.1 meV per GPa.", "The integral of the spin density's size, which is 0.88 μB per atom, changes by −0.35% when squeezed and by +0.36% when stretched, so d ln m/d ln V is 0.18."]}, "run_times": {"this_property": ["r²SCAN+U relaxation in a fixed cell, 7 runs (56 atoms, 72 k-points, spin-polarised): from 2.1 min (3 steps) to 6.6 min (6 steps) on 16 vCPUs, summing to 25 min.", "r²SCAN+U single point with band energies, 3 runs (56 atoms, 72 k-points, bands at 37 k-points, spin-polarised): 90 s to 2.6 min each on 16 vCPUs, summing to 6.1 min.", "Together these used 8.4 vCPU-hours."]}}